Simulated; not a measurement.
{"formula": "NaAg2SbCl8", "space_group": "P-1", "property": "orbital make-up of the electronic states", "method": {"name": "r²SCAN+rVV10, with Löwdin's projections of the states", "program": "our DFT code", "known_error": "In our tests on 61 crystals, our DFT code and VASP agreed within 0.05 eV on a centre and 1 point on a share nine times in ten, but another choice of orbitals often changes a share by 10 to 60% of itself, and typically moves a centre by 0.1 eV, or by 0.3 for an early metal's d and 0.7 for a metal's p."}, "notes": ["Our DFT code projects the states on free atoms' orbitals, made orthogonal by Löwdin's method, and our own script averages over energy, so counts and shares are approximate.", "A shell's centre is the mean energy of the middle 80% of its filled states, over all its element's atoms, and its marks are the means around their 10% and 90% points. Its count includes its share of the bonds, so a formally empty shell has one too.", "Energies are from the valence-band top, and states are counted down to −12 eV, or −17 for Sb 5s, Sb 5p and Cl 3p. A shell may have gaps between its marks, so its centre is a mean and needn't be a level. Weight in a distant band can pull a mark far out, and the centre too.", "The shares of the highest filled and the lowest empty state are means over any states that are degenerate with them. Those within 0.3 eV can differ, since a flatter band nearby can outweigh that state.", "The rest of the states lies in shells that aren't named, such as most elements' outer s, or in no orbital, as between the atoms. Most metals' empty p shells aren't projected on, so their neighbours' counts and shares take in part of that weight.", "These states are calculated without spin–orbit coupling, which would split Sb 5p.", "The remaining notes are on the crystal's structure and ground state.", "r²SCAN+rVV10 puts Cu's and Ag's filled d levels too high, so such a compound's gap is typically 1 to 2 eV too narrow, and can close."], "caution": "The crystal's structure or ground state is in some doubt; see the notes after the results.", "values": {"filled_shells": {"Ag 4d": {"electrons_per_atom": 9.8, "centre_eV": -1.86, "lower_mark_eV": -3.4, "upper_mark_eV": -0.5}, "Sb 5s": {"electrons_per_atom": 1.4, "centre_eV": -11.06, "lower_mark_eV": -16.7, "upper_mark_eV": -7.1}, "Sb 5p": {"electrons_per_atom": 2.2, "centre_eV": null, "lower_mark_eV": null, "upper_mark_eV": -4.7}, "Cl 3p": {"electrons_per_atom": 5.5, "centre_eV": -2.67, "lower_mark_eV": -4.9, "upper_mark_eV": -0.7}}, "shares_within_0.3_eV_of_the_valence_band_top_percent": {"Cl 3p": 56, "Ag 4d": 41, "Sb 5s": 1, "the rest": 3}, "shares_within_0.3_eV_of_the_conduction_band_bottom_percent": {"Cl 3p": 61, "Sb 5s": 29, "Ag 4d": 6, "the rest": 4}, "shares_of_the_highest_filled_state_percent": {"Cl 3p": 57, "Ag 4d": 40, "the rest": 2}, "shares_of_the_lowest_empty_state_percent": {"Cl 3p": 56, "Sb 5s": 23, "Ag 4d": 12, "the rest": 9}}, "structure": {"cell": {"a": 6.24, "b": 5.956, "c": 8.112, "alpha": 84.84, "beta": 93.96, "gamma": 88.63}, "sites": [["Na", "1a", 0, 0, 0], ["Ag", "2i", 0.439, 0.5971, 0.7813], ["Sb", "1b", 0, 0, 0.5], ["Cl", "2i", 0.136, 0.2507, 0.2828], ["Cl", "2i", 0.1905, 0.1981, 0.708], ["Cl", "2i", 0.3125, 0.7491, 0.492], ["Cl", "2i", 0.3361, 0.7238, 0.0538]], "relaxed_in": "r²SCAN+rVV10", "starting_structure": "a calculated one from the Alexandria database"}, "ground_state": {"method": "r²SCAN+rVV10", "program": "our DFT code", "energy_above_hull_meV_per_atom": 59, "magnetic_order": "none"}, "notes_on_the_results": {"notes": ["Part of Sb 5p lies far down, among the s bands, which pull its lower mark down to −15.6 eV, and can pull its centre too, which comes out at −8.16 eV, so neither is given as a value.", "The remaining notes are on the crystal's structure and ground state.", "The crystal's relaxation moved far from the starting structure."]}, "run_times": {"this_property": ["Our DFT code, r²SCAN+rVV10 single point with density of states (12 atoms, 100 k-points, 630-point k-mesh for the density of states): 74 s on 16 vCPUs (Intel Xeon)."]}}